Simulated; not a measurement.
{"formula": "PbTmCuSe3", "space_group": "Pnma", "property": "orbital make-up of the electronic states", "method": {"name": "r²SCAN, with Löwdin's projections of the states", "program": "our DFT code", "known_error": "In our tests on 61 crystals, our DFT code and VASP agreed within 0.05 eV on a centre and 1 point on a share nine times in ten, but another choice of orbitals often changes a share by 10 to 60% of itself, and typically moves a centre by 0.1 eV, or by 0.3 for an early metal's d and 0.7 for a metal's p."}, "notes": ["Our DFT code projects the states on free atoms' orbitals, made orthogonal by Löwdin's method, and our own script averages over energy, so counts and shares are approximate.", "A shell's centre is the mean energy of the middle 80% of its filled states, over all its element's atoms, and its marks are the means around their 10% and 90% points. Its count includes its share of the bonds, so a formally empty shell has one too.", "Energies are from the valence-band top, and states are counted down to −12 eV, or −17 for Pb 6s, Pb 6p, Tm 5d and Se 4p. A shell may have gaps between its marks, so its centre is a mean and needn't be a level. Weight in a distant band can pull a mark far out, and the centre too.", "The shares of the highest filled and the lowest empty state are means over any states that are degenerate with them. Those within 0.3 eV can differ, since a flatter band nearby can outweigh that state.", "The rest of the states lies in shells that aren't named, such as most elements' outer s, or in no orbital, as between the atoms. Most metals' empty p shells aren't projected on, so their neighbours' counts and shares take in part of that weight.", "The d shell of Tm is wide enough to take in part of the neighbours' states, so its weight in the filled states can be too high.", "These states are calculated without spin–orbit coupling, which would split Pb 6p and Se 4p.", "The remaining notes are on the crystal's structure and ground state.", "Tm is calculated as trivalent, with its 4f electrons held in the core, so their moment and levels are left out. Its PAW file is pslibrary's, regenerated with an added f projector that was set by agreement with VASP.", "Tm's empty 4f level may really lie below the conduction band, and narrow the gap.", "r²SCAN puts Cu's and Ag's filled d levels too high, so such a compound's gap is typically 0.6 to 1.1 eV too narrow, and can close.", "With spin–orbit coupling a gap in r²SCAN is usually too narrow, so it needn't be nearer the real one than the gap without.", "The ground state's values with spin–orbit coupling are our DFT code's without it, plus the changes that VASP finds in r²SCAN, since our DFT code can't add it with our PAW files that hold 4f electrons in the core."], "caution": "The crystal's structure or ground state is in some doubt; see the notes after the results.", "values": {"filled_shells": {"Pb 6s": {"electrons_per_atom": 2.0, "centre_eV": -7.84, "lower_mark_eV": -9.3, "upper_mark_eV": -2.6}, "Pb 6p": {"electrons_per_atom": 1.5, "centre_eV": null, "lower_mark_eV": null, "upper_mark_eV": -1.4}, "Tm 5d": {"electrons_per_atom": 1.9, "centre_eV": null, "lower_mark_eV": null, "upper_mark_eV": -1.0}, "Cu 3d": {"electrons_per_atom": 9.7, "centre_eV": -1.95, "lower_mark_eV": -3.3, "upper_mark_eV": -0.7}, "Se 4p": {"electrons_per_atom": 4.7, "centre_eV": -2.84, "lower_mark_eV": -4.7, "upper_mark_eV": -0.8}}, "shares_within_0.3_eV_of_the_valence_band_top_percent": {"Se 4p": 57, "Cu 3d": 35, "Pb 6p": 2, "Tm 5d": 2, "Pb 6s": 2, "the rest": 2}, "shares_within_0.3_eV_of_the_conduction_band_bottom_percent": {"Pb 6p": 49, "Tm 5d": 27, "Se 4p": 10, "Cu 3d": 2, "the rest": 12}, "shares_of_the_highest_filled_state_percent": {"Se 4p": 62, "Cu 3d": 36, "the rest": 1}, "shares_of_the_lowest_empty_state_percent": {"Pb 6p": 47, "Tm 5d": 32, "Se 4p": 6, "Cu 3d": 1, "the rest": 13}}, "structure": {"cell": {"a": 10.488, "b": 4.024, "c": 13.531}, "sites": [["Pb", "4c", 0.2254, 0.25, 0.0044], ["Tm", "4c", 0.4809, 0.25, 0.244], ["Cu", "4c", 0.2627, 0.25, 0.7207], ["Se", "4c", 0.0834, 0.25, 0.6084], ["Se", "4c", 0.2341, 0.25, 0.3286], ["Se", "4c", 0.454, 0.25, 0.6161]], "relaxed_in": "r²SCAN", "starting_structure": "a calculated one from the Materials Project"}, "ground_state": {"method": "r²SCAN", "program": "our DFT code", "energy_above_hull_meV_per_atom": 0, "magnetic_order_without_4f_moments": "none"}, "notes_on_the_results": {"notes": ["Part of Pb 6p lies far down, among the s bands, which pull its lower mark down to −12.6 eV, and can pull its centre too, which comes out at −4.45 eV, so neither is given as a value.", "Part of Tm 5d lies far down, among the s bands, which pull its lower mark down to −12.4 eV, and can pull its centre too, which comes out at −3.81 eV, so neither is given as a value.", "The remaining notes are on the crystal's structure and ground state.", "The ground state's band edges weren't searched for again with spin–orbit coupling, so its gap with that may be too wide."]}, "run_times": {"this_property": ["Our DFT code, r²SCAN single point with density of states (24 atoms, 54 k-points, 336-point k-mesh for the density of states): 1.7 min on 16 vCPUs (AMD EPYC)."]}}